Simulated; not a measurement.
{"material": "amorphous Al₄₂Si₃₆Hf₂₂ oxynitride with 21% N", "family": "amorphous high-κ oxides", "design": {"base": "Al", "second": "Si", "second_percent": 36, "third": "Hf", "third_percent": 22, "fourth": null, "fourth_percent": 0, "nitrogen": 21}, "nominal_atomic_percent": {"Al": 16.03, "Hf": 8.4, "N": 12.98, "O": 48.85, "Si": 13.74}, "method": "One cell of this glass, which learned potentials quenched from the melt and DFT then relaxed. One cell's values scatter about the glass's. Springs kept the hot anions from pairing. So fast a quench leaves more disorder than a real glass has, and the composition may really crystallise or unmix. VASP then calculated the cells in r²SCAN+rVV10 at one k-point, without spin. A cell counts as relaxed if no force is over 0.15 eV/Å. A learned potential proposes how the ions follow a strain or a field, and directions in which it slides are pinned. That can leave one cell's modulus a fifth too high. The moduli are Voigt's averages, an upper bound. Neighbours are counted within 1.32 times the cation's usual distance to its three nearest anions, and their means are over the cations. The mean bond length averages each kind of bond's median. The formation energy is from the elements' crystals and molecules, whose runs had their own cutoff and k-meshes, with no correction. The electrons' responses are plain r²SCAN's. The spectrum is of independent electrons on a finer mesh, with the empty bands raised by HSE06's shift. Tauc's line is fitted where α is 30,000 to 200,000 per cm, and no gap is given where it ends well below the cells' lowest transitions. The index is at 633 nm, from ε∞ in a finite field, with that spectrum's dispersion.", "check_against_measurements": {"summary": "Against measurements on dense films and bulk glasses of oxides and oxynitrides, this method's mean error, and its root-mean-square error in a change, were: density 1% low and 5% (45 cases); Young's modulus 18% low and 21% (29 cases); index 1% high and 3% (34 cases); dielectric constant κ 3% low and 37% (76 cases); Tauc gap 13% low and 23% (31 cases, and 1 with no value). Over amorphous materials of all sorts, they were 1% high and 2% for 50 bond lengths, and 1% high and 13% for 53 coordination numbers. No formation energy or thermal conductivity was compared.", "properties": {"density": {"bar": "met", "least_change_taken_as_resolved": "12%"}, "Young's modulus": {"bar": "missed, with an error in a change of 21% (23% among films), against a bar of 11% and 64% for predicting no change", "least_change_taken_as_resolved": "26%"}, "refractive index": {"bar": "missed, with an error in a change of 4.1% among films, against a bar of 3.5% and 19% for predicting no change", "least_change_taken_as_resolved": "7%"}, "dielectric constant κ": {"bar": "missed, with an error in a change of 37% (45% among films), against a bar of 15% and 90% for predicting no change", "least_change_taken_as_resolved": "57%"}, "Tauc gap": {"bar": "missed, with an error in a change of 23%, against a bar of 9% and 39% for predicting no change", "least_change_taken_as_resolved": "26%"}, "mean bond length": {"bar": "missed, with an error in a change of 2.7% among films, against a bar of 2% and 22% for predicting no change", "least_change_taken_as_resolved": "4%"}, "mean coordination number": {"bar": "missed, with an error in a change of 13% (15% among films), against a bar of 10% and 69% for predicting no change", "least_change_taken_as_resolved": "17%"}}}, "atoms_in_the_cell": {"Al": 15, "Hf": 8, "N": 13, "O": 47, "Si": 14}, "density_g_per_cm3": 4.747, "youngs_modulus_gpa": 145.659, "mean_coordination": 4.649, "mean_bond_length_angstrom": 1.867, "formation_energy_ev_per_atom": -2.737, "bulk_modulus_gpa": 85.451, "shear_modulus_gpa": 59.897, "failures": [], "structure_from_the_learned_potential": {"cubic_cell_side_angstrom": 10.387, "positions_angstrom": {"Al": [[0.294, 1.314, 2.588], [4.662, 1.451, 8.563], [2.831, 6.341, 3.157], [3.796, 8.035, 1.111], [9.596, 2.202, 9.997], [5.245, 9.411, 9.747], [2.461, 0.57, 1.146], [7.021, 5.418, 0.029], [6.475, 2.201, 0.099], [9.953, 9.942, 8.209], [2.631, 9.409, 8.904], [9.441, 6.844, 9.442], [1.348, 8.868, 2.849], [5.196, 2.411, 4.732], [7.245, 8.109, 0.888]], "Hf": [[9.086, 6.479, 2.741], [9.167, 8.082, 6.045], [8.171, 3.396, 2.386], [4.97, 7.157, 5.476], [6.086, 10.322, 2.897], [6.656, 9.947, 6.185], [8.257, 4.998, 5.817], [5.296, 4.478, 7.675]], "N": [[1.697, 10.076, 4.197], [0.727, 10.139, 1.573], [2.185, 1.868, 2.639], [3.706, 1.418, 5.157], [9.15, 6.488, 4.815], [8.574, 6.994, 7.736], [5.52, 5.763, 1.034], [3.149, 2.286, 7.786], [6.697, 1.154, 4.575], [8.3, 6.631, 0.496], [3.953, 6.143, 7.069], [9.718, 1.046, 4.194], [0.507, 2.86, 8.866]], "O": [[9.643, 2.2, 1.402], [6.821, 1.543, 1.829], [10.126, 8.537, 9.661], [4.13, 0.249, 2.724], [8.507, 1.637, 6.563], [0.364, 7.482, 2.668], [6.162, 1.244, 7.444], [3.58, 3.717, 1.021], [7.948, 2.089, 9.237], [2.596, 1.599, 10.186], [6.024, 8.139, 7.108], [1.537, 5.345, 7.458], [8.312, 9.613, 7.51], [9.73, 4.292, 6.887], [7.116, 5.02, 3.115], [0.161, 9.62, 6.374], [9.627, 4.648, 2.38], [7.974, 9.15, 4.95], [7.023, 7.456, 2.646], [4.186, 10.033, 8.349], [5.422, 3.076, 9.198], [4.746, 6.337, 3.564], [6.392, 5.961, 8.788], [2.963, 8.157, 2.725], [5.371, 9.06, 4.765], [6.389, 5.869, 5.915], [3.039, 6.365, 1.232], [1.207, 1.674, 6.038], [4.629, 3.125, 3.245], [1.358, 0.197, 8.447], [7.262, 3.8, 7.403], [3.035, 9.469, 0.314], [2.193, 7.793, 8.405], [3.655, 5.299, 9.354], [10.278, 5.351, 9.382], [2.557, 3.911, 5.659], [5.519, 8.896, 1.212], [7.353, 3.765, 0.569], [5.131, 3.506, 6.047], [4.359, 7.716, 9.627], [6.826, 8.507, 9.491], [9.65, 0.448, 9.781], [5.532, 0.759, 10.044], [8.452, 9.357, 1.326], [2.375, 4.654, 3.099], [8.256, 3.302, 4.529], [2.642, 6.536, 4.989]], "Si": [[0.572, 0.401, 5.251], [3.165, 3.373, 2.577], [3.44, 6.779, 8.599], [0.331, 4.439, 8.14], [1.851, 1.835, 8.78], [2.713, 2.353, 6.158], [2.974, 0.756, 3.821], [2.561, 5.434, 6.208], [7.011, 7.424, 8.232], [9.834, 9.644, 0.525], [3.978, 5.201, 0.573], [7.465, 2.231, 7.687], [8.328, 1.712, 4.922], [6.042, 6.104, 2.602]]}}, "structure_relaxed_by_dft": {"cubic_cell_side_angstrom": 10.34, "positions_angstrom": {"Al": [[0.322, 1.299, 2.574], [4.631, 1.465, 8.59], [2.349, 6.363, 3.044], [3.813, 7.939, 1.102], [9.567, 2.201, 9.977], [5.214, 9.361, 9.707], [2.62, 0.545, 1.184], [6.943, 5.388, 0.038], [6.456, 2.169, 0.162], [9.914, 9.905, 8.165], [2.639, 9.368, 8.848], [9.386, 6.803, 9.36], [1.394, 8.817, 2.85], [5.192, 2.424, 4.684], [7.23, 8.085, 0.868]], "Hf": [[9.076, 6.404, 2.699], [9.088, 8.092, 5.976], [8.121, 3.339, 2.404], [4.908, 7.131, 5.403], [6.083, 10.124, 2.984], [6.58, 9.951, 6.216], [8.219, 5.028, 5.853], [5.231, 4.441, 7.661]], "N": [[1.704, 10.014, 4.204], [0.778, 10.052, 1.564], [2.181, 1.853, 2.637], [3.731, 1.391, 5.139], [9.12, 6.49, 4.768], [8.5, 6.914, 7.635], [5.436, 5.797, 1.043], [3.168, 2.328, 7.758], [6.658, 1.163, 4.579], [8.256, 6.588, 0.483], [3.907, 6.113, 6.985], [9.684, 1.062, 4.183], [0.544, 2.841, 8.873]], "O": [[9.619, 2.179, 1.412], [6.842, 1.503, 1.87], [10.084, 8.492, 9.571], [4.103, 0.243, 2.653], [8.474, 1.638, 6.562], [0.629, 7.229, 2.745], [6.13, 1.278, 7.446], [3.518, 3.705, 1.007], [7.928, 2.102, 9.231], [2.71, 1.534, 10.122], [5.966, 8.115, 7.047], [1.542, 5.293, 7.423], [8.255, 9.572, 7.465], [9.696, 4.228, 6.867], [7.164, 5.058, 3.031], [0.148, 9.6, 6.355], [9.617, 4.597, 2.382], [7.875, 9.163, 4.892], [6.999, 7.486, 2.642], [4.193, 10.001, 8.285], [5.409, 3.072, 9.212], [4.764, 6.29, 3.594], [6.331, 5.93, 8.748], [3.005, 8.117, 2.705], [5.314, 9.078, 4.703], [6.35, 5.873, 5.878], [2.897, 6.344, 1.149], [1.232, 1.676, 6.029], [4.581, 3.161, 3.228], [1.37, 0.208, 8.415], [7.223, 3.823, 7.404], [3.084, 9.394, 0.287], [2.164, 7.765, 8.335], [3.634, 5.261, 9.281], [10.238, 5.325, 9.345], [2.558, 3.89, 5.586], [5.514, 8.851, 1.197], [7.298, 3.756, 0.608], [5.129, 3.488, 6.018], [4.347, 7.666, 9.532], [6.804, 8.468, 9.427], [9.613, 0.448, 9.739], [5.521, 0.742, 10.028], [8.49, 9.263, 1.344], [2.238, 4.625, 3.042], [8.186, 3.32, 4.544], [2.508, 6.51, 4.918]], "Si": [[0.583, 0.423, 5.236], [3.105, 3.378, 2.57], [3.405, 6.739, 8.516], [0.345, 4.394, 8.119], [1.889, 1.834, 8.759], [2.745, 2.351, 6.128], [2.982, 0.744, 3.811], [2.515, 5.411, 6.13], [6.946, 7.379, 8.163], [9.839, 9.592, 0.507], [3.901, 5.191, 0.57], [7.438, 2.256, 7.686], [8.285, 1.722, 4.921], [6.013, 6.114, 2.61]]}}, "run_times": ["melt and quench on the learned potential PET-MAD-S 1.6 (with VASP's single points, to correct its pressure), 6 runs (97 to 102 atoms): 4,806 to 5,328 s each on 4 vCPUs (AMD EPYC).", "r²SCAN+rVV10 relaxation in VASP, 6 runs (97 to 102 atoms): 214 to 537 s each on 16 vCPUs (AMD EPYC, Intel Xeon).", "r²SCAN response to a field in VASP, 4 runs (100 to 102 atoms): 804 to 1,697 s each on 16 vCPUs (AMD EPYC, Intel Xeon).", "r²SCAN+rVV10 force constants in VASP, 4 runs (100 to 102 atoms): 404 to 548 s each on 16 vCPUs (AMD EPYC, Intel Xeon).", "r²SCAN+rVV10 elastic constants in VASP, 6 runs (97 to 102 atoms): 820 to 1,066 s each on 16 vCPUs (AMD EPYC, Intel Xeon).", "HSE06 levels in VASP, 4 runs (100 to 102 atoms): 183 to 215 s each on 16 vCPUs (AMD EPYC).", "r²SCAN optical spectrum in VASP, 4 runs (100 to 102 atoms): 332 to 666 s each on 16 vCPUs (AMD EPYC, Intel Xeon)."]}